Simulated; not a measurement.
{"formula": "Cu2ZnGe0.125Sn0.875S4", "space_group": "I-42m", "property": "random alloy", "of": {"alloy": "Cu2ZnGe1-xSnxS4", "x": 0.875}, "method": {"name": "r²SCAN on a special quasirandom cell of 128 atoms, at 0 K and without the entropy of mixing; the gap is HSE06's without spin–orbit coupling, self-consistent on one k-point, plus what a dense mesh adds in the end members, and with degenerate band edges averaged", "program": "The DFT code, and icet 4.0 for the arrangement", "known_error": "In our tests on 80 compounds of Cu or Ag, HSE06 missed the measured gap by 0.35 eV on average, and was usually too narrow."}, "notes": ["In our tests two codes' mixing energies differed by up to 1.3 meV per atom, which here would be 0.10 eV in the interaction parameter.", "The cell holds only 2 Ge atoms, so it is a rough stand-in for a random alloy, above all for the bowing.", "The distances are means over each shared site's 4 nearest atoms.", "Coordinates of k are in the reciprocal axes of the conventional cell."], "structure": {"cell": {"a": 5.388, "c": 10.828}, "sites": [["Cu", "4d", 0, 0.5, 0.25], ["Zn", "2a", 0, 0, 0], [{"Ge": 0.125, "Sn": 0.875}, "2b", 0, 0, 0.5], ["S", "8i", 0.2556, 0.2556, 0.3679]], "relaxed_in": "r²SCAN", "starting_structure": "one between the relaxed Cu2ZnGeS4 and Cu2ZnSnS4, both begun in the structure of Cu2ZnGeS4, which is a calculated one from the Materials Project"}, "values": {"band_gap_eV": 1.21, "band_gap_with_spin_orbit_eV": null, "gap_type": "direct", "valence_top_at": "Γ", "conduction_bottom_at": "Γ", "gaps_to_the_conduction_edge_at_other_points_eV": {"zone-boundary point k = (0.5, 0.5, 0)": 1.6}, "bowing_at_this_x_eV": 0.08, "end_members_gaps_in_this_structure_eV": {"Cu2ZnGeS4": 1.64, "Cu2ZnSnS4": 1.16}, "mixing_energy_meV_per_atom": 1.3, "interaction_parameter_eV_per_shared_site": 0.093, "formation_energy_eV_per_atom": -0.569, "density_g_per_cm3": 4.58, "volume_Å3_per_atom": 19.64, "volume_above_vegards_law_percent": 0.0, "mean_nearest_neighbour_distances_Å": {"Ge–S": 2.28, "Sn–S": 2.44}}, "ground_state": {"method": "r²SCAN", "program": "dft", "energy_above_hull_meV_per_atom": 7}, "notes_on_the_results": {"notes": ["The gap with spin–orbit coupling has no value, since an end member's gap in r²SCAN is too narrow for the coupling's change to be told. Taken as it stands, the coupling's change of −0.02 eV would give 1.19 eV.", "Among measured and predicted phases the hull is of Cu3SnS4 (I-42m), ZnS (F-43m), Cu3GeS4 (I-42m) and SnS (Pnma), and lies 6 meV per atom below the end members in this structure, from which the mixing energy is taken.", "The structure is the supercell's average, in Cu2ZnGeS4's symmetry, and the atoms lie up to 0.14 Å from its sites. A learned potential took the relaxation's first steps, and DFT finished it.", "The formation energy is relative to fcc Cu, hcp Zn, grey Sn, diamond Ge and orthorhombic S₈."]}, "run_times": {"this_property": ["r²SCAN single point, 10 runs (8 atoms): from 7 s (245 k-points) to 20 s (75 k-points, spin-polarised) on 4 vCPUs, summing to 1.9 min.", "r²SCAN relaxation, 2 runs (8 atoms, 147 k-points, 4 steps): 9 to 15 s each on 4 vCPUs.", "r²SCAN relaxation (128 atoms, 2×2×2 k-mesh, 3 steps): 2.9 min on 16 vCPUs (AMD EPYC).", "r²SCAN single point with band energies, 7 runs (8 atoms): from 4 s (147 k-points, bands at 3 k-points) to 20 s (147 k-points, bands at 90 k-points) on 4 vCPUs, summing to 77 s.", "r²SCAN single point with band energies (128 atoms, 1 k-point, bands at 2 k-points): 42 s on 16 vCPUs (AMD EPYC).", "The learned potential PET-MAD, first guess at the structure, which DFT may not use (8 atoms): 11 s on 4 vCPUs (Intel Xeon).", "The learned potential PET-MAD, relaxations of the shaken end members, with the choice of their supercell (128 atoms): 43 s on 4 vCPUs (Intel Xeon).", "HSE06 single point with band energies, 4 runs (8 atoms, bands at 2 k-points): from 21 s (16 k-points) to 39 s (5×5×5 k-mesh) on 16 vCPUs (AMD EPYC), summing to 2.0 min.", "icet and the learned potential PET-MAD, search for a special quasirandom structure, and its relaxation to start DFT from (128 atoms): 26 s on 4 vCPUs (Intel Xeon).", "r²SCAN+SOC single point with band energies, 2 runs (8 atoms, 16 k-points, bands at 2 k-points): 19 to 20 s each on 4 vCPUs (AMD EPYC).", "HSE06 single point with unfolded bands (128 atoms, 1 k-point, bands at 2 k-points): 61 min on 32 vCPUs (AMD EPYC).", "Together these used 35 vCPU-hours.", "Its runs, timed or not, include those on its pure end members."]}}